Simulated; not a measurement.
{"title": "Diffusion of La through C49 TiSi₂, by Si vacancies", "series": ["Guests in C49 TiSi₂, on the Si site", "La in silicides, on a non-metal's site"], "method": "Plane-wave PAW DFT in our DFT code, in a neutral periodic cell of the ideal crystal, of fixed size, at 0 K, with no zero-point energy or spin–orbit coupling. The learned potential PET-OMat-S 1.0 proposed starting structures, and gives none of the values. r²SCAN relaxed them with quicker settings: a 2×2×2 k-mesh, a smearing of 0.2 eV, coarser grids, larger cores for a host's late metals, and plane waves that fade out around 390 eV. r²SCAN's energies are single points at those structures, on a 5×5×5 mesh (interpolated from a coarser one) with that cutoff at 390 eV and a search for lower electronic and magnetic states, and are extrapolated from a smearing of 0.1 eV to none. PBEsol, RPBE and optB86b-vdW gave single points on the coarse mesh, with spin only where r²SCAN has moments and with those structures stretched to each one's own lattice, and take r²SCAN's correction for the mesh.", "search": "The potential found 21 forms and tried 71 paths between them. r²SCAN then made 17 relaxations, screened the saddles that could matter by single points, and made 10 climbing-image elastic bands, from bent starts. No saddle's vibrations were calculated. The search allows one vacancy, within 4.8 Å of the guest, and at most one host atom on a wrong site, so it leaves out clusters of vacancies. This is diffusion through the perfect lattice, while in a real film grain boundaries are often much faster.", "definitions": "The migration barrier is the highest saddle of the lowest path found on which the guest can travel without end, over the defect's lowest form. The pair has to travel as a whole, so the vacancy must also get round the guest, or leave it and come back. A binding energy is positive where the two attract. The activation energies are the highest saddle over the lone guest on its site, with and without the cost of making the vacancy, and hold at low temperature while few guests are paired. But where a vacancy costs less than the binding energy, most guests on these sites are paired in equilibrium, so the one with equilibrium vacancies counts from the pair, and equals the migration barrier. Clusters aren't allowed for. A guest that prefers another sort of site has to pay that difference too. A removed host atom goes to a reservoir at either of two limits. Each is where the host meets that pure element (hexagonal close-packed Ti; diamond-cubic Si) or, if that comes first, where the other element's vacancies cost nothing. Each method has its own limits, which are named as in r²SCAN. These are outer bounds, which ignore antisites, the host's other compounds and any that the guest would form. A relaxation volume is by how much the defect would swell the crystal at a fixed shape (which the bulk modulus also assumes), and directions are on the conventional cell's three axes.", "known_errors": "Against measurements, the main method's activation energies with equilibrium vacancies, taken at a pure element's chemical potential or midway between the two and not at these records' narrower limits, were 51% off on average (2.25 eV, and at worst 101% too high, for Mo in MoSi₂) for 10 cases in TiC, ZrC, NbC, NiAl, MoSi₂, TiSi₂, CoSi₂ and TiN, and 9 were too high. That misses our mark for the values. The other functionals erred alike. The cell's size and the search's limits explain a part. The rest, which wasn't tested, is probably that real samples are off stoichiometry, and diffuse by clusters of defects or along boundaries. So diffusion in a real film may be many decades faster. The barrier wasn't checked apart from the other terms. In tests, a final mesh 1.6 times as dense moved 9 barriers by 0.01 eV on average (0.4% of their size, and 0.03 eV at most), and 21 vacancies' formation energies by 0.03 eV on average (1.4% of their size, and 0.13 eV at most). Cells of twice the size moved 14 barriers by 0.09 eV on average (3.0% of their size, and 0.39 eV at most), and 12 vacancies' formation energies by 0.07 eV on average (2.3% of their size, and 0.29 eV at most). VASP in our DFT code's place moved 7 barriers by 0.01 eV on average (0.3% of their size, and 0.02 eV at most), and 4 vacancies' formation energies by 0.01 eV on average (0.3% of their size, and 0.02 eV at most). The search can miss a lower path or form. Of 53 routes that a test searched again, twice as hard and with other potentials, 4 ended with a saddle or a resting form over 0.1 eV lower, and 2 with one that much higher, by up to 23% of the barrier. Binding energies are less sure in proportion. The denser mesh moved 7 of them by 0.03 eV on average (9% of their size, and 0.06 eV at most), and the larger cells moved 10 by 0.04 eV (10%, and 0.14 eV at most).", "host": {"name": "C49 TiSi₂", "structure": "ZrSi₂ type (C49)", "space_group": "Cmcm (63)", "r²SCAN lattice constants, Å": [3.527, 13.514, 3.565], "r²SCAN bulk modulus, GPa": 139, "supercell": "120 sites, at least 13.2 Å from their images", "formation energy, eV per atom": {"r²SCAN": -0.55, "PBEsol": -0.67, "RPBE": -0.52, "optB86b-vdW": -0.57}, "r²SCAN mean Bader charges, e": {"Ti": 1.25, "Si": -0.62}, "r²SCAN chemical potentials, in eV from the pure elements'": {"Ti-rich (where Si vacancies cost nothing)": {"Ti": -0.25, "Si": -0.71}, "Si-rich": {"Ti": -1.66, "Si": 0.0}}}, "values": {"migration barrier, eV": {"r²SCAN": 2.38, "PBEsol": 2.52, "RPBE": 2.28, "optB86b-vdW": 2.41}, "vacancy's formation energy, eV": {"against pure Si": {"r²SCAN": 0.71, "PBEsol": 1.14, "RPBE": 0.69, "optB86b-vdW": 0.88}, "Ti-rich (where Si vacancies cost nothing)": {"r²SCAN": 0.0, "PBEsol": 0.14, "RPBE": 0.0, "optB86b-vdW": 0.03}, "Si-rich": {"r²SCAN": 0.71, "PBEsol": 1.14, "RPBE": 0.69, "optB86b-vdW": 0.88}}, "activation energy with equilibrium vacancies, eV": {"Ti-rich (where Si vacancies cost nothing)": {"r²SCAN": 2.38, "PBEsol": 2.52, "RPBE": 2.28, "optB86b-vdW": 2.41}, "Si-rich": {"r²SCAN": 2.38, "PBEsol": 2.52, "RPBE": 2.28, "optB86b-vdW": 2.41}}, "binding energy of the lowest pair, eV": {"r²SCAN": 2.62, "PBEsol": 2.48, "RPBE": 2.37, "optB86b-vdW": 2.49}, "activation energy at a fixed concentration of vacancies, eV": {"r²SCAN": -0.24, "PBEsol": 0.04, "RPBE": -0.09, "optB86b-vdW": -0.09}, "the path's highest hop that moves the guest": {"in which": "an atom of Si moves 2.63 Å, an atom of Si moves 2.63 Å and the guest moves 1.76 Å", "its top over the lowest pair, eV": {"r²SCAN": 2.38, "PBEsol": 2.52, "RPBE": 2.28, "optB86b-vdW": 2.41}}, "directions": "That barrier is for travel along [1 0 0] or any equivalent. A vacancy that goes further than 4.8 Å from the guest wasn't tried, and might open more directions at that barrier.", "migration barrier within the (0 1 0) plane or any equivalent (an upper bound), eV": {"r²SCAN": 2.47, "PBEsol": 2.59, "RPBE": 2.37, "optB86b-vdW": 2.5}, "migration barrier in all three dimensions (an upper bound), eV": {"r²SCAN": 3.96, "PBEsol": 3.79, "RPBE": 3.62, "optB86b-vdW": 3.77}, "agreement": "r²SCAN, PBEsol, RPBE and optB86b-vdW put the migration barrier from 2.28 to 2.52 eV, a spread of 10% of r²SCAN's value."}, "rates": {"about": "Each is log₁₀ of a rate in s⁻¹, as ν exp(−E/kT) with that functional's energy. ν is 3.7 THz, the frequency in a sine-shaped well of the limiting hop's r²SCAN height, length and mass. That leaves out the entropy and the number of equivalent hops, which can add two or more decades, and an error of 0.1 eV is 0.75 decades at 400 °C.", "one pair's passages over the highest saddle": {"100 °C": {"r²SCAN": -19.6, "PBEsol": -21.5, "RPBE": -18.2, "optB86b-vdW": -19.9}, "400 °C": {"r²SCAN": -5.3, "PBEsol": -6.3, "RPBE": -4.5, "optB86b-vdW": -5.4}, "800 °C": {"r²SCAN": 1.4, "PBEsol": 0.7, "RPBE": 1.9, "optB86b-vdW": 1.3}}}, "the lowest form, in r²SCAN": {"form": "The guest lies off the sites, 1.25 Å from the nearest. Empty sites: Si (1.3 Å from the guest), Si (1.3 Å from the guest).", "guest's nearest atoms' distances, Å": {"Ti": [2.66, 2.66], "Si": [2.88, 2.88, 2.89, 2.89, 2.95, 2.95]}, "guest's Bader charge, e": 0.89, "guest's Bader volume, Å³": 20.0, "guest's moment, μB": 0.0, "relaxation volume, Å³": 13.0, "atoms around the guest (x y z from it, Å)": "Ti 1.00 2.24 -1.03; Ti -1.00 -2.24 1.03; Si 2.73 0.06 -0.91; Si -2.74 -0.06 0.91; Si 0.90 0.08 -2.75; Si -0.91 -0.08 2.75; Si -0.84 2.70 0.85; Si 0.83 -2.70 -0.85; Ti 2.68 -2.02 0.87; Ti -2.68 2.02 -0.87; Ti 0.85 2.01 2.70; Ti -0.86 -2.01 -2.70"}, "the highest saddle, in r²SCAN": {"on a hop in which": "an atom of Si moves 2.63 Å, an atom of Si moves 2.63 Å and the guest moves 1.76 Å", "guest's nearest atoms' distances, Å": {"Ti": [2.67, 2.94, 2.94, 3.24], "Si": [2.87, 2.87, 2.88, 3.02, 3.02, 3.18, 3.18, 3.44, 3.44]}, "guest's Bader charge, e": 0.99, "guest's Bader volume, Å³": 20.0, "guest's moment, μB": 0.0, "relaxation volume, Å³": 18.3, "atoms around the guest (x y z from it, Å)": "Ti 0.00 2.35 -1.28; Si 1.26 0.49 -2.53; Si -1.26 0.50 -2.53; Si 0.00 -2.66 -1.10; Ti 1.82 -2.18 0.77; Ti -1.82 -2.18 0.77; Si 1.75 -0.04 2.47; Si -1.75 -0.04 2.47; Si 1.71 2.60 0.65; Si -1.71 2.60 0.65; Ti 0.00 2.03 2.53; Si 3.39 -0.02 0.60; Si -3.39 -0.02 0.60"}, "path": {"about": "Energies here are r²SCAN's with the quicker settings, over form A, which is the lowest with the final ones. These hops can be repeated without end, and each round advances the guest by 1.76 Å along [1 0 0] on average.", "forms": {"A": {"energy, eV": 0.0, "form": "The guest lies off the sites, 1.25 Å from the nearest. Empty sites: Si (1.3 Å from the guest), Si (1.3 Å from the guest)."}}, "hops": [{"from": "A", "to": "A", "in which": "an atom of Si moves 2.63 Å, an atom of Si moves 2.63 Å and the guest moves 1.76 Å", "top, eV": 2.35}]}, "run_times": ["r²SCAN relaxation of the perfect supercell, in our DFT code (120 atoms): 64 s on 16 vCPUs (AMD EPYC).", "r²SCAN single points at the full cutoff, on the fine mesh with a search for lower electronic states, and on the coarse mesh, in our DFT code, 7 runs (119 to 120 atoms): 25 to 45 s each on one H100.", "single points in PBEsol, RPBE, optB86b-vdW, in our DFT code, 4 runs (119 to 120 atoms): 9 to 21 s each on one H100.", "relaxations of a reference crystal or molecule in each functional, in our DFT code, 8 runs (2 to 8 atoms): 5 to 69 s each on 8 vCPUs (AMD EPYC).", "a search for forms and paths with the learned potential PET-OMat-S 1.0, which only proposes structures (119 atoms): 1,490 s on 8 vCPUs (AMD EPYC).", "a stretch of the search for the lowest path, which is many r²SCAN relaxations and elastic bands, in our DFT code (119 atoms): 187 s on one H100.", "a search for single sites' forms with the learned potential PET-OMat-S 1.0, which only proposes structures, 2 runs (119 to 120 atoms): 122 to 196 s each on 4 vCPUs (AMD EPYC, Intel Xeon).", "r²SCAN relaxations of one site, in our DFT code, 2 runs (119 to 120 atoms): 323 to 352 s each on 8 vCPUs (AMD EPYC, AMD EPYC 9755)."]}